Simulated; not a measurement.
{"formula": "Ba2CrTaO6", "space_group": "P6_3/mmc", "property": "band gap and magnetic moments under pressure", "method": {"name": "r²SCAN+U (U = 1 eV on Cr), from cells of slightly less and more volume with the shape and atoms relaxed, at 0 K", "program": "dft", "known_error": "In our tests of r²SCAN on nine mostly stiff crystals without moments, the gap's dE/d ln V was on average 1.0 eV from the measured one and its dE/dP 7 meV per GPa, though a soft crystal's error per GPa can be many times that, and those tests say nothing of a magnet's slopes."}, "notes": ["The slopes leave out spin–orbit coupling, which can change them.", "The remaining notes are on the crystal's structure and ground state.", "In our tests on oxides, the gap in r²SCAN with a U missed measured ones by 0.5 eV on average, and was about as often too wide as too narrow.", "r²SCAN+U can choose the wrong magnetic order, or give one to a crystal that really has none."], "values": {"gap_slope_with_pressure_meV_per_GPa": -24.0, "gap_slope_with_log_volume_eV": 3.67, "least_direct_gap_slope_with_log_volume_eV": 3.49, "log_moment_slope_with_log_volume": 0.25, "hydrostatic_bulk_modulus_GPa": 152}, "structure": {"cell": {"a": 5.749, "c": 18.85}, "sites": [["Ba", "2a", 0, 0, 0], ["Ba", "2c", "1/3", "2/3", 0.25], ["Ba", "4f", "1/3", "2/3", 0.6416], ["Cr", "4e", 0, 0, 0.1829], ["Ta", "4f", "1/3", "2/3", 0.064], ["O", "6g", 0.5, 0, 0], ["O", "6h", 0.8496, 0.6992, 0.25], ["O", "12k", 0.1699, 0.3398, 0.1209]], "relaxed_in": "r²SCAN+U (U = 1 eV on Cr)", "starting_structure": "a calculated one from the Materials Project"}, "ground_state": {"method": "r²SCAN+U", "program": "dft", "energy_above_hull_meV_per_atom": 0, "band_gap_eV": 2.71, "band_gap_with_spin_orbit_eV": 2.65, "magnetic_order": "antiferromagnetic"}, "notes_on_the_results": {"notes": ["With 2% less and more volume (steps of 0.02 in ln V), and the shape and atoms relaxed, in the same magnetic order, the pressure changes by +3.20 and −2.90 GPa, which is a bulk modulus of 152 GPa. Each 1% of volume changes a by 0.34% and c by 0.31%.", "The r²SCAN+U gap changes by −73 meV when squeezed and by +74 meV when stretched, so dE/d ln V is 3.67 eV and dE/dP is −24.0 meV per GPa.", "The least direct gap changes by −70 meV when squeezed and by +70 meV when stretched, so its dE/d ln V is 3.49 eV and its dE/dP is −22.9 meV per GPa.", "The integral of the spin density's size, which is 0.31 μB per atom, changes by −0.51% when squeezed and by +0.49% when stretched, so d ln m/d ln V is 0.25."]}, "run_times": {"this_property": ["r²SCAN+U relaxation in a fixed cell, 6 runs (80 atoms, 48 k-points, spin-polarised): from 99 s (1 step) to 3.2 min (5 steps) on 16 vCPUs (AMD EPYC), summing to 15 min.", "r²SCAN+U single point with band energies, 3 runs (80 atoms, 48 k-points, bands at 41 k-points, spin-polarised): 2.9 to 3.2 min each on 16 vCPUs (AMD EPYC), summing to 9.2 min.", "Together these used 6.4 vCPU-hours."]}}